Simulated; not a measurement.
{"formula": "PtO2", "space_group": "P4_2/mnm", "property": "Seebeck coefficient against doping and temperature", "of": {"carriers": "electrons"}, "method": {"name": "Boltzmann equation at a constant relaxation time, on r²SCAN's bands with spin–orbit coupling", "program": "The DFT code and BoltzTraP2 26.3.1", "known_error": "In our tests on six undoped semimetals at 300 K, it had the wrong sign in four, and missed the measured coefficients by 9 to 177 μV/K. In later tests with the DFT code on ScAs and WSi₂, whose bands overlap by over 1 eV, it had the right signs, and missed their small coefficients by up to 7 μV/K. Our only test on a doped crystal whose bands overlap by over 0.1 eV in r²SCAN was Cu₃SbSe₄, which is really a semiconductor, and there it missed measured coefficients by up to 340 μV/K."}, "notes": ["BoltzTraP2 interpolated the bands from 700 k-points that symmetry leaves distinct, and misses further points near the edges by about 2 meV.", "Each mass is that of one parabolic band with as many electrons and the same conductivity or Seebeck coefficient. Those are of the electrons alone, and count the undoped crystal's own among them.", "The values without an axis are for grains of all orientations side by side.", "While one sign of carrier conducts, the coefficient depends on how the relaxation time changes with energy, and not on its length. The second set of values has scattering in proportion to the density of states, which in doped crystals missed measurements by more, nearly always falling short, and sometimes had the wrong sign. Among undoped semimetals it had the measured sign in CoSi, NbP, NbAs, TaAs and ScAs, but on r²SCAN's bands not in Fe₂VAl.", "Doping only moves the Fermi level in the static crystal's bands, which is crude at 10²¹ per cm³. Phonon drag and polarons are left out, and whether the crystal can be so doped or so heated isn't calculated.", "The remaining notes are on the crystal's structure and ground state.", "A real form can lie above another if it is made at high pressure or temperature. DFT can also misrank two forms, as r²SCAN puts rutile above anatase, and hcp Co above bcc."], "caution": "Some of these results are doubtful; see the notes after them.", "values": {"net_doping_per_cm3": [1e+18, 1e+19, 1e+20, 1e+21], "seebeck_coefficient_microvolt_per_K": {"300 K": [-30, -30, -30, -31], "600 K": [-45, -45, -48, -66], "900 K": [-56, -56, -59, -77]}, "seebeck_coefficient_with_scattering_by_density_of_states_microvolt_per_K": {"300 K": [10, 10, 6, -28], "600 K": [-23, -23, -25, -50], "900 K": [-61, -61, -62, -76]}, "seebeck_coefficient_by_axis_microvolt_per_K": {"a": {"300 K": [-21, -21, -21, -22], "600 K": [-36, -37, -39, -58], "900 K": [-50, -51, -53, -72]}, "c": {"300 K": [-50, -50, -51, -47], "600 K": [-64, -64, -67, -80], "900 K": [-67, -67, -69, -87]}}, "conductivity_over_relaxation_time_1e18_per_ohm_m_s": {"300 K": [47, 47, 48, 57], "600 K": [53, 53, 54, 65], "900 K": [66, 66, 66, 77]}, "conductivity_over_relaxation_time_by_axis_1e18_per_ohm_m_s": {"a": {"300 K": [49, 49, 50, 56], "600 K": [54, 54, 55, 64], "900 K": [66, 66, 66, 76]}, "c": {"300 K": [42, 42, 44, 60], "600 K": [50, 51, 52, 67], "900 K": [66, 66, 67, 80]}}, "undoped_seebeck_coefficient_microvolt_per_K": {"300 K": -30, "600 K": -45, "900 K": -56}, "undoped_seebeck_coefficient_with_scattering_by_density_of_states_microvolt_per_K": {"300 K": 10, "600 K": -23, "900 K": -61}, "undoped_seebeck_coefficient_by_axis_microvolt_per_K": {"a": {"300 K": -21, "600 K": -36, "900 K": -50}, "c": {"300 K": -50, "600 K": -64, "900 K": -66}}, "undoped_conductivity_over_relaxation_time_1e18_per_ohm_m_s": {"300 K": 47, "600 K": 53, "900 K": 66}, "undoped_conductivity_over_relaxation_time_by_axis_1e18_per_ohm_m_s": {"a": {"300 K": 49, "600 K": 54, "900 K": 65}, "c": {"300 K": 42, "600 K": 50, "900 K": 66}}, "undoped_carriers_of_each_sign_per_cm3": {"300 K": 6e+20, "600 K": 8.1e+20, "900 K": 1.2e+21}, "fermi_level_above_the_conduction_band_bottom_eV": {"300 K": [0.06, 0.06, 0.07, 0.11], "600 K": [0.05, 0.06, 0.06, 0.11], "900 K": [0.06, 0.06, 0.06, 0.11]}, "conductivity_mass_in_electron_masses": {"300 K": [0.96, 0.96, 0.96, 0.96], "600 K": [0.92, 0.92, 0.92, 0.9], "900 K": [0.89, 0.89, 0.89, 0.88]}, "seebeck_mass_in_electron_masses": {"300 K": [3.9, 3.9, 3.9, 3.9], "600 K": [3.8, 3.8, 3.8, 3.7], "900 K": [3.4, 3.4, 3.4, 3.3]}, "highest_power_factor_over_relaxation_time_1e10_W_per_m_K2_s": {"300 K": 5.5, "600 K": 28, "900 K": 46}, "doping_at_that_power_factor_per_cm3": {"300 K": 1e+21, "600 K": 1e+21, "900 K": 1e+21}, "seebeck_coefficient_at_that_power_factor_microvolt_per_K": {"300 K": -31, "600 K": -66, "900 K": -77}, "overlap_of_these_bands_eV": 0.15}, "structure": {"cell": {"a": 4.537, "c": 3.175}, "sites": [["Pt", "2a", 0, 0, 0], ["O", "4f", 0.3091, 0.3091, 0]], "relaxed_in": "r²SCAN", "starting_structure": "a calculated one from the Materials Project"}, "ground_state": {"method": "r²SCAN", "program": "dft", "energy_above_hull_meV_per_atom": 38, "magnetic_order": "none"}, "notes_on_the_results": {"notes": ["The undoped crystal's own electrons and holes change the coefficient by 10 μV/K or more up to 10²¹ per cm³ at 300 K, up to 10²¹ at 600 K and up to 10²¹ at 900 K, and the second set's often at heavier doping and lower temperature too. Those values hang on the overlap, and on giving electrons and holes the same relaxation time. r²SCAN can close a real gap. HSE06 gives these bands a gap of 0.74 eV.", "The bands have an overlap of 0.15 eV, against an overlap of 0.24 eV without spin–orbit coupling. A narrow gap or an overlap can change much with the method, and these results with it.", "Within 0.3 eV of their bottom, the conduction bands have minima at a point near k = (0.25, 0.25, 0.5) (4 valleys), at R (2 valleys, 0.03 eV higher), at a point near k = (0.04, 0.02, 0.12) (one valley, 0.16 eV higher) and at R (2 valleys, 0.18 eV higher). Here k is in the reciprocal axes of the conventional cell. Valleys with a barrier of under 15 meV between them count as one.", "If the real crystal has a gap, even HSE06 may leave it too narrow or closed, since the structure was relaxed without one, which can move the bonds that set it.", "The undoped values hang on the overlap, and the coefficient above all on the assumption that electrons and holes have the same relaxation time. At 300 K the two sets disagree even in its sign, so the bands alone don't settle it.", "The highest power factor is sought among the dopings of 10¹⁷ to 10²¹ per cm³ that give the coefficient the carriers' own sign, and leave the Fermi level within 0.5 eV of the overlap. At 300, 600 and 900 K it is still rising at one of those limits. At 300, 600 and 900 K its coefficient is under 100 μV/K in size, so the carriers' own conduction of heat would leave a poor thermoelectric.", "The remaining notes are on the crystal's structure and ground state.", "The crystal lies 38 meV per atom above another structure of this formula, a measured one (COD 1530633) in space group Pnnm.", "Spin–orbit coupling takes the ground state's density of states at the Fermi level from 0.27 to 0.20 per eV per atom."]}, "run_times": {"this_property": ["r²SCAN+SOC single point with band energies, 4 runs (6 atoms, 784 k-points): from 7 s (bands at 181 k-points) to 12 s (bands at 232 k-points) on 16 vCPUs (AMD EPYC), summing to 38 s.", "BoltzTraP2, band interpolation and Boltzmann transport (6 atoms, 5 bands, 700 irreducible k-points): 36 s on 4 vCPUs (Intel Xeon).", "BoltzTraP2, band interpolation and search for valleys (6 atoms, 5 bands, 700 irreducible k-points): 31 s on 4 vCPUs (Intel Xeon).", "Together these used 15 vCPU-minutes."]}}